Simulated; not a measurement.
{"formula": "Ba2LaInSe5", "space_group": "Cmc2_1", "property": "infrared spectrum", "method": {"name": "r²SCAN+rVV10, from the harmonic vibrations at Γ and the Born charges, with the response to a field in r²SCAN", "program": "dft", "known_error": "In our tests of r²SCAN on 200 measured infrared and Raman lines of 41 crystals, half of the frequencies were within 1.6% and nine in ten within 7%, soft ones worst, but no intensity was compared with a measurement."}, "notes": ["By symmetry, the optical modes are 9A2, seen in Raman spectra alone; and 17A1 + 8B1 + 17B2, seen in both Raman and infrared spectra.", "Only a few kinds of bond are examined in naming a mode's motion, so it may also stretch others.", "The lines are at their harmonic, transverse frequencies. Stability away from Γ wasn't calculated. Intensities are areas, averaged over directions and for a mole of the formula as it's written. A relative one has the largest as 100, and is null where symmetry forbids the line. Brackets give the direction of the field that is absorbed. Only the main shares of the kinetic energy are given.", "The remaining notes are on the crystal's structure and ground state.", "The gap in r²SCAN+rVV10 is typically 20 to 30% too narrow, by our tests."], "values": {"infrared_active_lines": 42, "strongest_line_cm-1": 141, "its_intensity_km_per_mol": 361, "total_intensity_km_per_mol": 1905, "highest_polar_longitudinal_frequency_cm-1": 244, "lines": [{"frequency_cm-1": 34, "symmetry": "A1 (∥ c)", "relative_intensity": 2, "raman_active": true, "kinetic_energy": "Se 48%, La 19%, Ba 19%"}, {"frequency_cm-1": 41, "symmetry": "A1 (∥ c)", "relative_intensity": 0, "raman_active": true, "kinetic_energy": "In 35%, Se 31%, Ba 30%"}, {"frequency_cm-1": 42, "symmetry": "B2 (∥ b)", "relative_intensity": 0, "raman_active": true, "kinetic_energy": "Ba 41%, Se 31%, La 27%"}, {"frequency_cm-1": 46, "symmetry": "A2", "relative_intensity": null, "raman_active": true, "kinetic_energy": "Se 41%, La 30%, In 29%"}, {"frequency_cm-1": 55, "symmetry": "A2", "relative_intensity": null, "raman_active": true, "kinetic_energy": "Ba 55%, Se 31%"}, {"frequency_cm-1": 56, "symmetry": "B2 (∥ b)", "relative_intensity": 3, "raman_active": true, "kinetic_energy": "Se 54%, In 37%"}, {"frequency_cm-1": 56, "symmetry": "A1 (∥ c)", "relative_intensity": 0, "raman_active": true, "kinetic_energy": "Ba 40%, Se 30%, In 22%"}, {"frequency_cm-1": 58, "symmetry": "B1 (∥ a)", "relative_intensity": 0, "raman_active": true, "kinetic_energy": "In 38%, Se 33%, Ba 28%"}, {"frequency_cm-1": 59, "symmetry": "B2 (∥ b)", "relative_intensity": 0, "raman_active": true, "kinetic_energy": "In 39%, Se 26%, Ba 25%"}, {"frequency_cm-1": 60, "symmetry": "A2", "relative_intensity": null, "raman_active": true, "kinetic_energy": "Ba 67%, Se 29%"}, {"frequency_cm-1": 65, "symmetry": "B1 (∥ a)", "relative_intensity": 0, "raman_active": true, "kinetic_energy": "La 41%, Se 40%"}, {"frequency_cm-1": 69, "symmetry": "A2", "relative_intensity": null, "raman_active": true, "kinetic_energy": "Se 31%, La 25%, In 25%"}, {"frequency_cm-1": 69, "symmetry": "A1 (∥ c)", "relative_intensity": 2, "raman_active": true, "kinetic_energy": "Se 35%, Ba 29%, In 20%"}, {"frequency_cm-1": 70, "symmetry": "B2 (∥ b)", "relative_intensity": 4, "raman_active": true, "kinetic_energy": "Ba 48%, Se 27%, In 19%"}, {"frequency_cm-1": 74, "symmetry": "A1 (∥ c)", "relative_intensity": 6, "raman_active": true, "kinetic_energy": "Se 53%, Ba 33%"}, {"frequency_cm-1": 77, "symmetry": "B1 (∥ a)", "relative_intensity": 0, "raman_active": true, "kinetic_energy": "Ba 96%"}, {"frequency_cm-1": 78, "symmetry": "B2 (∥ b)", "relative_intensity": 10, "raman_active": true, "kinetic_energy": "Se 42%, Ba 37%, La 18%"}, {"frequency_cm-1": 87, "symmetry": "B2 (∥ b)", "relative_intensity": 0, "raman_active": true, "kinetic_energy": "Ba 79%"}, {"frequency_cm-1": 89, "symmetry": "A1 (∥ c)", "relative_intensity": 2, "raman_active": true, "kinetic_energy": "Ba 71%, Se 24%"}, {"frequency_cm-1": 101, "symmetry": "B2 (∥ b)", "relative_intensity": 11, "raman_active": true, "kinetic_energy": "Se 86%"}, {"frequency_cm-1": 101, "symmetry": "B1 (∥ a)", "relative_intensity": 1, "raman_active": true, "kinetic_energy": "Se 97%"}, {"frequency_cm-1": 102, "symmetry": "A1 (∥ c)", "relative_intensity": 1, "raman_active": true, "kinetic_energy": "Ba 60%, Se 33%"}, {"frequency_cm-1": 108, "symmetry": "A1 (∥ c)", "relative_intensity": 4, "raman_active": true, "kinetic_energy": "Se 65%, Ba 26%"}, {"frequency_cm-1": 108, "symmetry": "B2 (∥ b)", "relative_intensity": 0, "raman_active": true, "kinetic_energy": "Ba 48%, Se 38%"}, {"frequency_cm-1": 110, "symmetry": "A2", "relative_intensity": null, "raman_active": true, "kinetic_energy": "Se 78%, Ba 21%"}, {"frequency_cm-1": 112, "symmetry": "A2", "relative_intensity": null, "raman_active": true, "kinetic_energy": "Se 76%, Ba 24%"}, {"frequency_cm-1": 118, "symmetry": "B1 (∥ a)", "relative_intensity": 15, "raman_active": true, "kinetic_energy": "Se 64%, Ba 29%"}, {"frequency_cm-1": 121, "symmetry": "A1 (∥ c)", "relative_intensity": 7, "raman_active": true, "kinetic_energy": "Se 72%, Ba 15%"}, {"frequency_cm-1": 122, "symmetry": "B1 (∥ a)", "relative_intensity": 51, "raman_active": true, "kinetic_energy": "Se 83%"}, {"frequency_cm-1": 122, "symmetry": "A2", "relative_intensity": null, "raman_active": true, "kinetic_energy": "Se 78%"}, {"frequency_cm-1": 122, "symmetry": "B2 (∥ b)", "relative_intensity": 2, "raman_active": true, "kinetic_energy": "Se 66%, Ba 19%"}, {"frequency_cm-1": 127, "symmetry": "A1 (∥ c)", "relative_intensity": 44, "raman_active": true, "kinetic_energy": "Se 71%, Ba 26%"}, {"frequency_cm-1": 128, "symmetry": "B2 (∥ b)", "relative_intensity": 53, "raman_active": true, "kinetic_energy": "Se 74%"}, {"frequency_cm-1": 135, "symmetry": "B2 (∥ b)", "relative_intensity": 49, "raman_active": true, "kinetic_energy": "Se 74%, Ba 18%"}, {"frequency_cm-1": 137, "symmetry": "A1 (∥ c)", "relative_intensity": 13, "raman_active": true, "kinetic_energy": "Se 69%, La 20%"}, {"frequency_cm-1": 141, "symmetry": "B1 (∥ a)", "relative_intensity": 100, "raman_active": true, "kinetic_energy": "Se 72%, La 25%"}, {"frequency_cm-1": 142, "symmetry": "A2", "relative_intensity": null, "raman_active": true, "kinetic_energy": "Se 70%, La 27%"}, {"frequency_cm-1": 151, "symmetry": "B2 (∥ b)", "relative_intensity": 11, "raman_active": true, "kinetic_energy": "Se 72%, In 17%", "motion": "stretches In–Se"}, {"frequency_cm-1": 154, "symmetry": "A1 (∥ c)", "relative_intensity": 0, "raman_active": true, "kinetic_energy": "Se 81%"}, {"frequency_cm-1": 157, "symmetry": "A1 (∥ c)", "relative_intensity": 18, "raman_active": true, "kinetic_energy": "Se 67%, La 31%"}, {"frequency_cm-1": 161, "symmetry": "B2 (∥ b)", "relative_intensity": 0, "raman_active": true, "kinetic_energy": "Se 91%"}, {"frequency_cm-1": 163, "symmetry": "A1 (∥ c)", "relative_intensity": 1, "raman_active": true, "kinetic_energy": "Se 84%", "motion": "stretches In–Se"}, {"frequency_cm-1": 166, "symmetry": "B2 (∥ b)", "relative_intensity": 10, "raman_active": true, "kinetic_energy": "Se 89%"}, {"frequency_cm-1": 169, "symmetry": "A1 (∥ c)", "relative_intensity": 2, "raman_active": true, "kinetic_energy": "Se 77%, La 17%"}, {"frequency_cm-1": 170, "symmetry": "B2 (∥ b)", "relative_intensity": 16, "raman_active": true, "kinetic_energy": "Se 67%, La 26%"}, {"frequency_cm-1": 177, "symmetry": "A1 (∥ c)", "relative_intensity": 17, "raman_active": true, "kinetic_energy": "Se 64%, In 19%, La 15%"}, {"frequency_cm-1": 187, "symmetry": "B1 (∥ a)", "relative_intensity": 36, "raman_active": true, "kinetic_energy": "Se 65%, In 35%", "motion": "stretches In–Se"}, {"frequency_cm-1": 187, "symmetry": "A2", "relative_intensity": null, "raman_active": true, "kinetic_energy": "Se 66%, In 34%", "motion": "stretches In–Se"}, {"frequency_cm-1": 191, "symmetry": "B2 (∥ b)", "relative_intensity": 3, "raman_active": true, "kinetic_energy": "Se 55%, La 33%"}, {"frequency_cm-1": 233, "symmetry": "A1 (∥ c)", "relative_intensity": 28, "raman_active": true, "kinetic_energy": "Se 50%, In 49%", "motion": "stretches In–Se"}, {"frequency_cm-1": 244, "symmetry": "B2 (∥ b)", "relative_intensity": 2, "raman_active": true, "kinetic_energy": "Se 51%, In 48%", "motion": "stretches In–Se"}]}, "structure": {"cell": {"a": 4.371, "b": 19.093, "c": 13.319}, "sites": [["Ba", "4a", 0, 0.1147, 0], ["Ba", "4a", 0, 0.1285, 0.3655], ["La", "4a", 0, 0.2103, 0.6643], ["In", "4a", 0, 0.4501, 0.2454], ["Se", "4a", 0, 0.0451, 0.6343], ["Se", "4a", 0, 0.291, 0.015], ["Se", "4a", 0, 0.3175, 0.3191], ["Se", "4a", 0, 0.3615, 0.6805], ["Se", "4a", 0, 0.4945, 0.9179]], "relaxed_in": "r²SCAN+rVV10", "starting_structure": "a calculated one from the Alexandria database"}, "ground_state": {"method": "r²SCAN+rVV10", "program": "dft", "energy_above_hull_meV_per_atom": 3, "magnetic_order": "none"}, "notes_on_the_results": {"notes": ["The Born charges, as means over directions and each element's atoms, are 2.70 for Ba, 3.70 for La, 2.82 for In and −2.38 for Se. A line's dipole needn't follow from the mean Born charges, since their principal values run from 2.85 to 4.42 for La and from −3.35 to −1.50 for Se."]}, "run_times": {"this_property": ["r²SCAN+rVV10 finite-difference Γ-point phonons with their ground state (18 atoms, 81 k-points): 16 min on 16 vCPUs (Intel Xeon).", "r²SCAN DFPT permittivity and Born charges with their ground state (18 atoms, 81 k-points, further k-points of its own for the field's response): 3.5 min on 16 vCPUs (Intel Xeon).", "Together these used 5.3 vCPU-hours."]}}